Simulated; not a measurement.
{"formula": "CuZnSb2", "space_group": "P-3m1", "property": "relaxed structure and formation energy", "method": {"name": "r²SCAN", "program": "dft", "known_error": "On compounds other than oxides and halides in our tests, it missed measured formation enthalpies by 0.06 eV per atom and volumes by 1.6% on average. Its competing phases and elements may have used any of our builds. Put on one zero, their energies agreed within 0.13 meV per atom in nine of ten, but about one magnetic run in fifty ended in another state."}, "notes": ["A learned potential took the relaxation's first steps, and DFT finished it. No distortion of lower symmetry was looked for, except any that an order of spins or orbitals brings, so the crystal may be unstable against one.", "The values with spin–orbit coupling rest on a further run, with no atom moved. All the others leave it out.", "The hull is built from a list of measured and predicted phases of these elements, in the same method. Most of those were relaxed by a learned potential and then loosely by DFT, which in a few left the potential's cell as it was.", "In our tests the cohesive energies of 22 transition metals missed by 0.4 eV per atom on average, and a compound carries its elements' errors in proportion.", "The states at the Fermi level are averaged over about 0.1 eV.", "The formation energy is relative to fcc Cu, hcp Zn and rhombohedral Sb.", "Our list of phases has no other structure of this formula, so none was compared."], "structure": {"cell": {"a": 4.294, "c": 5.189}, "sites": [["Cu", "1a", 0, 0, 0], ["Zn", "1b", 0, 0, 0.5], ["Sb", "2d", "1/3", "2/3", 0.2319]], "relaxed_in": "r²SCAN", "before_relaxation": {"source": "a calculated one from the Alexandria database", "space_group": "P-3m1", "cell": {"a": 4.334, "c": 5.23}, "sites": [["Cu", "1a", 0, 0, 0], ["Zn", "1b", 0, 0, 0.5], ["Sb", "2d", "1/3", "2/3", 0.2328]]}}, "values": {"formation_energy_eV_per_atom": 0.066, "energy_above_hull_meV_per_atom": 139, "cohesive_energy_eV_per_atom": 2.55, "band_gap_eV": 0.0, "states_at_fermi_level_per_eV_per_atom": 0.44, "unenhanced_sommerfeld_coefficient_mJ_per_K2_per_mol_of_atoms": 1.04, "density_g_per_cm3": 7.46, "volume_Å3_per_atom": 20.72, "magnetic_order": "none", "formation_energy_with_spin_orbit_eV_per_atom": 0.067, "band_gap_with_spin_orbit_eV": 0.0, "states_at_fermi_level_with_spin_orbit_per_eV_per_atom": 0.45, "dimensions_of_bonding": 3, "is_polar": false, "nearest_neighbours_Å": {"Cu–Zn": 2.59, "Cu–Sb": 2.76}, "neighbours": {"Cu": "2 Zn at 2.59 Å and 6 Sb at 2.76 Å", "Zn": "2 Cu at 2.59 Å and 6 Sb at 2.84 Å", "Sb": "3 Cu at 2.76 Å and 3 Zn at 2.84 Å"}, "shortest_distances_of_other_pairs_Å": {"Sb–Sb": 3.46}, "lowest_mixture_of_other_formulas": [{"formula": "ZnSb2", "space_group": "P2_1/c", "share_of_atoms": 0.5, "formation_energy_eV_per_atom": -0.097, "structure_is_by_analogy": true}, {"formula": "Cu3Zn", "space_group": "Pm-3m", "share_of_atoms": 0.333, "formation_energy_eV_per_atom": -0.076, "structure_is_by_analogy": true}, {"formula": "Sb", "share_of_atoms": 0.167}], "energy_above_that_mixture_meV_per_atom": 139}, "notes_on_the_results": {"notes": ["No lower state came from starting with parallel spins."]}, "run_times": {"relaxation_and_ground_state": ["The learned potential PET-MAD, first guess at the structure, which DFT may not use (4 atoms): 13 s on 4 vCPUs (AMD EPYC).", "r²SCAN single point, 4 runs (4 atoms): from 6 s (448 k-points, spin-polarised, light settings) to 11 s (448 k-points, light settings) on 4 vCPUs, summing to 32 s.", "r²SCAN relaxation (4 atoms, 525 k-points, 4 steps): 15 s on 4 vCPUs (Intel Xeon).", "r²SCAN relaxation (4 atoms, 3,159 k-points, 5 steps): 13 s on 16 vCPUs (AMD EPYC).", "r²SCAN single point with band energies (4 atoms, 486 k-points, bands at 329 k-points): 11 s on 4 vCPUs (Intel Xeon).", "r²SCAN single point with density of states (4 atoms, 2,112 k-points): 14 s on 4 vCPUs (AMD EPYC).", "r²SCAN+SOC single point with density of states (4 atoms, 2,112 k-points): 13 s on 16 vCPUs (AMD EPYC).", "Together these used 13 vCPU-minutes."]}}